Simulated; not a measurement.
{"formula": "Ta3W2Pd", "space_group": "P4/mmm", "property": "optical response and colour of a metal", "method": {"name": "r²SCAN", "program": "dft", "known_error": "In our tests on 21 metals, its reflectance near 633 nm missed the measured one by 4 percentage points in the median, but by 19 to 28 in copper, TiN and AuAl₂, and in an earlier test by 38 in VN."}, "notes": ["The spectrum is that of independent particles, without local fields or spin–orbit coupling. The free electrons' damping isn't calculated, but taken as 0.1 eV. The transitions between bands are smeared by 0.1 eV, and their lifetimes, which would smooth peaks and dips, are left out.", "A reflectance is a flat surface's at normal incidence, and the colour is that of its mirror reflection in daylight. They and ε are means over polarisations. The film is free-standing and has that mean ε, and the sunlight is AM1.5G. The sphere is far smaller than the wavelength, and a value for a range is a mean over photon energy.", "The lowest plasmon is taken as the first energy at which ε₁ rises through zero with an ε₂ under 2, or under 5 if that zero is sharp. The strongest peak of energy loss can lie far higher. Over 8 eV ε₁ often grazes zero, so the plasmon can be many eV wide, and another zero could have counted. Its energy hasn't been tested against measurement."], "structure": {"cell": {"a": 3.252, "c": 9.522}, "sites": [["Ta", "1a", 0, 0, 0], ["Ta", "2g", 0, 0, 0.327], ["W", "2h", 0.5, 0.5, 0.1709], ["Pd", "1d", 0.5, 0.5, 0.5]], "relaxed_in": "r²SCAN", "starting_structure": "a calculated one from the Alexandria database"}, "values": {"unscreened_plasma_energy_of_free_electrons_eV": 4.5, "least_unscreened_plasma_energy_over_polarisations_eV": 4.43, "polarisation_of_plasmon_and_onset": "none, as they are those of the mean ε", "lowest_plasmon_eV": 22.7, "interband_onset_eV": null, "reflectance_percent": {"450 nm": 53, "550 nm": 62, "633 nm": 64, "650 nm": 64}, "permittivity_at_633_nm": {"ε1": -3.8, "ε2": 34}, "interband_ε2": {"0.5 eV": 68, "0.75 eV": 43, "1 eV": 40, "1.25 eV": 37, "1.5 eV": 36, "2 eV": 32, "3 eV": 16, "5 eV": 15}, "plasmonic_quality_−ε1/ε2_at_633_nm": 0.11, "colour_CIELAB": {"L*": 83, "a*": -2, "b*": 7, "C*": 7}, "sunlight_absorbed_by_an_opaque_piece_percent": 38, "daylight_through_a_10_nm_film_percent": 15, "width_of_hyperbolic_range_eV": 0.0, "absorption_of_a_small_sphere_in_water_um2_per_um3": {"400 to 700 nm": 12, "700 to 1350 nm": 3.5}, "mean_interband_ε2_from_800_to_2500_nm": 42}, "ground_state": {"method": "r²SCAN", "program": "dft", "energy_above_hull_meV_per_atom": 80, "magnetic_order": "none"}, "notes_on_the_results": {"notes": ["The free electrons' plasma energy is 4.50 eV (4.4 across c and 4.6 along c). The mean ε₁ first rises through zero at 0.90 eV, but with an ε₂ of 44 that is too damped to count as a plasmon. The lowest zero that is sharp, or has little loss, is the plasmon at 22.70 eV.", "The mean ε₂ of the transitions between bands is already over 1 at 0.3 eV, the lowest energy that is looked at, so no onset is given. A clear window, in which it stays under 1 just above the plasmon, is looked for only where the plasmon lies under 5 eV.", "The absorption of a small sphere of it in water has no strong, clear peak between 0.5 and 5 eV, but rises to 33 μm² per μm³ by 5 eV. The sphere's plasmon needs ε₁ near −3.5 and a small ε₂.", "From 2.71 eV to 3.22 eV, ε₁ is negative for one polarisation and positive for another, and that is the widest of several such stretches. But to count as hyperbolic it has to be larger in size than ε₂ in both, and no such range is 0.05 eV wide. Within that stretch it comes nearest at 2.84 eV, where ε is −1.9 + 17i across c and 1.6 + 17i along c."]}, "run_times": {"this_property": ["r²SCAN single point with independent-particle optics (6 atoms, 588 k-points, 147-point k-mesh for the optics, 105 bands, k·p interpolation between the k-points): 1.7 min on 4 vCPUs (Intel Xeon)."]}}